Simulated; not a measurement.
{"formula": "Mg2Ni3Ge", "space_group": "R-3m", "property": "orbital make-up of the electronic states", "method": {"name": "r²SCAN, with Löwdin's projections of the states", "program": "our DFT code", "known_error": "In our tests on 61 crystals, our DFT code and VASP agreed within 0.05 eV on a centre and 1 point on a share nine times in ten, but another choice of orbitals often changes a share by 10 to 60% of itself, and typically moves a centre by 0.1 eV, or by 0.3 for an early metal's d and 0.7 for a metal's p."}, "notes": ["Our DFT code projects the states on free atoms' orbitals, made orthogonal by Löwdin's method, and our own script averages over energy, so counts and shares are approximate.", "A shell's centre is the mean energy of the middle 80% of its filled states, over all its element's atoms, and its marks are the means around their 10% and 90% points. Its count includes its share of the bonds, so a formally empty shell has one too.", "Energies are from the Fermi level, and states are counted down to −12 eV, or −17 for Ge 4s and Ge 4p. A shell may have gaps between its marks, so its centre is a mean and needn't be a level. Weight in a distant band can pull a mark far out, and the centre too.", "Densities of states are of both spins, and are converged to about 5%, except beside narrow peaks and in dips. Those at the Fermi level are averaged over about 0.1 eV, so beside a steep edge they take in its tail.", "The rest of the states lies in shells that aren't named, such as most elements' outer s, or in no orbital, as between the atoms. Most metals' empty p shells aren't projected on, so their neighbours' counts and shares take in part of that weight."], "structure": {"cell": {"a": 4.985, "c": 11.24}, "sites": [["Mg", "6c", 0, 0, 0.3754], ["Ni", "9d", 0.5, 0, 0.5], ["Ge", "3a", 0, 0, 0]], "relaxed_in": "r²SCAN", "starting_structure": "a calculated one, made by putting other elements into a structure from the Materials Project or the Crystallography Open Database and relaxing it with the learned potential PET-OMat"}, "values": {"filled_shells": {"Ni 3d": {"electrons_per_atom": 9.0, "centre_eV": -1.87, "lower_mark_eV": -3.4, "upper_mark_eV": -0.8}, "Ge 4s": {"electrons_per_atom": 1.5, "centre_eV": -9.73, "lower_mark_eV": -11.0, "upper_mark_eV": -4.2}, "Ge 4p": {"electrons_per_atom": 3.5, "centre_eV": -4.33, "lower_mark_eV": -6.4, "upper_mark_eV": -1.3}}, "states_at_the_fermi_level_per_eV_per_atom": 0.38, "mean_states_per_eV_per_atom_in_ranges_from_the_fermi_level": {"−1.5 to 0 eV": 1.27, "−0.3 to 0 eV": 0.48, "0 to 0.3 eV": 0.28, "0 to 1.5 eV": 0.34}, "shares_at_the_fermi_level_percent": {"Ni 3d": 63, "Ge 4p": 15, "Ge 4s": 1, "the rest": 22}, "states_at_the_fermi_level_per_eV_per_atom_of_its_element": {"Ni 3d": 0.47, "Ge 4s": 0.015, "Ge 4p": 0.34}}, "ground_state": {"method": "r²SCAN", "program": "our DFT code", "energy_above_hull_meV_per_atom": 0, "magnetic_order": "none"}, "notes_on_the_results": {"notes": ["Within 1.5 eV of the Fermi level the density of states, per eV and atom and averaged over about 0.1 eV, is highest (2.23) at −1.10 eV. It stays above half of that from −2.78 to −0.73 eV, which reaches beyond those 1.5 eV. Within 1.5 eV of the Fermi level it is lowest (0.24) at the upper end of that range."]}, "run_times": {"this_property": ["Our DFT code, r²SCAN single point with density of states (6 atoms, 9×9×9 k-mesh, 16×16×16 k-mesh for the density of states): 9 s on 16 vCPUs (AMD EPYC)."]}}